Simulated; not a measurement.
{"formula": "Ru2MoSi", "space_group": "P4/mmm", "property": "Bader charges", "method": {"name": "r²SCAN, with Bader's analysis of the density", "program": "our DFT code", "known_error": "In our tests on over 100 crystals, our DFT code's and VASP's mean charges of an element differed by 0.01 e in the median, and by about 0.3 e at most, in perchlorates, where our DFT code's match a calculation with all the electrons."}, "notes": ["A Bader charge is not an oxidation state: in a salt it's usually smaller, and in an alloy it also counts how the atoms share the space.", "Our own script averages the atoms' charges, and gives any maximum of the density on a bond between two like atoms of a non-metal or metalloid to those atoms.", "Electrons between the atoms, as in an electride, count as an atom's unless the density has a maximum there."], "structure": {"cell": {"a": 2.859, "c": 6.566}, "sites": [["Ru", "2g", 0, 0, 0.2818], ["Mo", "1c", 0.5, 0.5, 0], ["Si", "1d", 0.5, 0.5, 0.5]], "relaxed_in": "r²SCAN", "starting_structure": "a calculated one from the Alexandria database"}, "values": {"mean_charges_e": {"Ru": -0.75, "Mo": 0.65, "Si": 0.85}, "mean_basin_volumes_Å3": {"Ru": 15.4, "Mo": 13.8, "Si": 9.1}}, "ground_state": {"method": "r²SCAN", "program": "our DFT code", "energy_above_hull_meV_per_atom": 0, "magnetic_order": "none"}, "run_times": {"this_property": ["Our DFT code, r²SCAN single point with Bader charges (4 atoms, 3,920 k-points): 25 s on 4 vCPUs (AMD EPYC)."]}}